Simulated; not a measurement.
{"series": "Core levels after a step on bare Al(111): MCl₄ dissociates at its bond to Cl", "what_changes": "the central atom M", "about": "These values are gathered from the members' own records, and the series may have further members that aren't given here. A pair of members is compared in the methods that have both. The methods disagree on it if two put it in opposite orders, each by more than any stated margin, and it's otherwise too close to tell if one is within that margin. Signs are counted likewise. A percentage is null where the mean size is within the margin. Agreement between methods doesn't show that they're right.", "quantities": [{"quantity": "Cl 2p3/2 binding energy from the Fermi level, in eV", "methods_and_checks": ["Plane-wave PAW DFT in VASP 6.6.1, as the difference of total energies with and without a core hole, corrected on a surface for the hole's periodic images. Each functional takes the same structure, which r²SCAN+rVV10 in our DFT code relaxed, mostly from a learned potential's proposal. Each element's binding energies are tied to one measured line, so the functionals' agreement on their size shows little, and it's their changes between members that test them. The runs have a frozen core, and on our test molecules r²SCAN's 2p shifts of Al, Si, P and S were on average 6 to 7% larger than all-electron PySCF's, by up to 0.6 eV, and some metals' were off by as large a share or more. A small shift whose initial- and final-state parts nearly cancel can be off by a larger one. A member with unlike atoms of an element gives the sort that its note names. Unless the quantity names an element, that atom can be of another element from one member to the next, as the one that binds comes first. Outside metals each face has its own zero, its vacuum level, so a change of binding energy between faces includes that of their potentials, and spectra wouldn't show it as it stands. Members can differ in their site and coverage, and their own records have the known errors."], "members": [{"member": "Hf", "note": "2p3/2 of Cl, bonded to Al of the surface; its sort is unchecked against measurements", "r²SCAN": 197.99, "RPBE": 198.03, "PBEsol": 198.09}, {"member": "Si", "note": "2p3/2 of Cl, bonded to Al of the surface; its sort is unchecked against measurements", "r²SCAN": 198.0, "RPBE": 198.05, "PBEsol": 198.11}, {"member": "Ti", "note": "2p3/2 of Cl, bonded to Al of the surface; its sort is unchecked against measurements", "r²SCAN": 198.11, "RPBE": 198.14, "PBEsol": 198.19}], "agreement": {"margin": 0.1, "all methods": {"on_each_member's_sign": {"agree": 3, "disagree": 0}, "on_each_pair's_order": {"agree": 0, "disagree": 0, "too_close_to_tell": 3}}, "RPBE against r²SCAN": {"on_each_member's_sign": {"agree": 3, "disagree": 0}, "on_each_pair's_order": {"agree": 1, "disagree": 0, "too_close_to_tell": 2}, "mean_difference": 0.04, "mean_absolute_difference_as_percent_of_the_mean_size": 0.0, "mean_absolute_difference_in_changes_between_members_as_percent_of_their_mean_size": null}, "PBEsol against r²SCAN": {"on_each_member's_sign": {"agree": 3, "disagree": 0}, "on_each_pair's_order": {"agree": 0, "disagree": 0, "too_close_to_tell": 3}, "mean_difference": 0.0967, "mean_absolute_difference_as_percent_of_the_mean_size": 0.0, "mean_absolute_difference_in_changes_between_members_as_percent_of_their_mean_size": null}}}, {"quantity": "shift from the substrate's own line, of a surface atom that the species has changed, in eV", "methods_and_checks": ["Plane-wave PAW DFT in VASP 6.6.1, as the difference of total energies with and without a core hole, corrected on a surface for the hole's periodic images. Each functional takes the same structure, which r²SCAN+rVV10 in our DFT code relaxed, mostly from a learned potential's proposal. Each element's binding energies are tied to one measured line, so the functionals' agreement on their size shows little, and it's their changes between members that test them. The runs have a frozen core, and on our test molecules r²SCAN's 2p shifts of Al, Si, P and S were on average 6 to 7% larger than all-electron PySCF's, by up to 0.6 eV, and some metals' were off by as large a share or more. A small shift whose initial- and final-state parts nearly cancel can be off by a larger one. A member with unlike atoms of an element gives the sort that its note names. Unless the quantity names an element, that atom can be of another element from one member to the next, as the one that binds comes first. Outside metals each face has its own zero, its vacuum level, so a change of binding energy between faces includes that of their potentials, and spectra wouldn't show it as it stands. Members can differ in their site and coverage, and their own records have the known errors."], "members": [{"member": "Hf", "note": "2p3/2 of surface Al bonded to 6 Al, and to Cl of the species; its sort is unchecked against measurements", "r²SCAN": 0.37, "RPBE": 0.4, "PBEsol": 0.39}, {"member": "Si", "note": "2p3/2 of surface Al bonded to 6 Al, and to Cl of the species; its sort is unchecked against measurements", "r²SCAN": 0.37, "RPBE": 0.4, "PBEsol": 0.39}, {"member": "Ti", "note": "2p3/2 of surface Al bonded to 6 Al, and to Cl of the species; its sort is unchecked against measurements", "r²SCAN": 0.41, "RPBE": 0.42, "PBEsol": 0.42}], "agreement": {"margin": 0.1, "all methods": {"on_each_member's_sign": {"agree": 3, "disagree": 0}, "on_each_pair's_order": {"agree": 0, "disagree": 0, "too_close_to_tell": 3}}, "RPBE against r²SCAN": {"on_each_member's_sign": {"agree": 3, "disagree": 0}, "on_each_pair's_order": {"agree": 0, "disagree": 0, "too_close_to_tell": 3}, "mean_difference": 0.0233, "mean_absolute_difference_as_percent_of_the_mean_size": 6.1, "mean_absolute_difference_in_changes_between_members_as_percent_of_their_mean_size": null}, "PBEsol against r²SCAN": {"on_each_member's_sign": {"agree": 3, "disagree": 0}, "on_each_pair's_order": {"agree": 0, "disagree": 0, "too_close_to_tell": 3}, "mean_difference": 0.0167, "mean_absolute_difference_as_percent_of_the_mean_size": 4.3, "mean_absolute_difference_in_changes_between_members_as_percent_of_their_mean_size": null}}}]}